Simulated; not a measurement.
{"formula": "TaVRu2Sb2", "space_group": "Pm", "property": "Mössbauer parameters", "of": {"nucleus": "121Sb"}, "method": {"name": "r²SCAN", "program": "dft", "known_error": "In our tests its isomer shifts missed 16 measured ones by 0.5 mm/s on average, and its quadrupole couplings missed 83 measured ones of various elements, three of them Sb's, by 10% in the median."}, "notes": ["The parameters are for atoms at rest. Velocities are for the γ ray of 37.13 keV. The coupling is eQVzz, for the ground level's tabulated quadrupole moment Q of −543 mb (Stone, IAEA, INDC(NDS)-0833, 2021). A site's number counts its element's sites in the structure's order.", "The isomer shift is against InSb, from the density at the nucleus by a straight line that is fitted to the measured shifts of 16 sites. In our tests that line put InSb itself at +0.47 mm/s, and not at zero. How well it ranks similar crystals hasn't been tested.", "Spin–orbit coupling is left out, which can move the gradients at and beside Ta and Sb. In our tests it moved some heavy elements' by next to nothing, and Bi's in Bi₂Se₃ by over half.", "Where the asymmetry is near 1, the signs and Vzz's axis say little."], "caution": "The crystal's structure or ground state is in some doubt; see the notes after the results.", "values": {"sites": {"Sb1": {"isomer_shift_mm_per_s": 2.86, "quadrupole_coupling_mm_per_s": -0.59, "Vzz_1e21_V_per_m2": 1.34, "asymmetry": 0.75, "Vzz_axis": "along a"}, "Sb2": {"isomer_shift_mm_per_s": 2.99, "quadrupole_coupling_mm_per_s": 0.53, "Vzz_1e21_V_per_m2": -1.21, "asymmetry": 0.33, "Vzz_axis": "at 18° to its shortest bond (to Ru)"}, "Sb3": {"isomer_shift_mm_per_s": 2.79, "quadrupole_coupling_mm_per_s": 0.3, "Vzz_1e21_V_per_m2": -0.67, "asymmetry": 0.95, "Vzz_axis": "at 49° to its shortest bond (to Ru)"}, "Sb4": {"isomer_shift_mm_per_s": 2.93, "quadrupole_coupling_mm_per_s": -0.59, "Vzz_1e21_V_per_m2": 1.34, "asymmetry": 0.56, "Vzz_axis": "at 88° to its shortest bond (to Ru)"}, "Sb5": {"isomer_shift_mm_per_s": 3.05, "quadrupole_coupling_mm_per_s": -0.52, "Vzz_1e21_V_per_m2": 1.18, "asymmetry": 0.29, "Vzz_axis": "at 52° to its shortest bond (to Ru)"}, "Sb6": {"isomer_shift_mm_per_s": 2.94, "quadrupole_coupling_mm_per_s": -0.75, "Vzz_1e21_V_per_m2": 1.71, "asymmetry": 0.22, "Vzz_axis": "towards a neighbouring Ru"}, "Sb7": {"isomer_shift_mm_per_s": 3.08, "quadrupole_coupling_mm_per_s": -0.2, "Vzz_1e21_V_per_m2": 0.46, "asymmetry": 0.06, "Vzz_axis": "at 48° to its shortest bond (to Ru)"}, "Sb8": {"isomer_shift_mm_per_s": 2.9, "quadrupole_coupling_mm_per_s": 0.46, "Vzz_1e21_V_per_m2": -1.05, "asymmetry": 0.21, "Vzz_axis": "towards a neighbouring Ru"}}, "mean_isomer_shift_mm_per_s": 2.94}, "structure": {"cell": {"a": 8.6, "b": 4.308, "c": 12.899, "beta": 109.45}, "sites": [["Ta", "1a", 0, 0, 0], ["Ta", "1a", 0.2471, 0, 0.4984], ["Ta", "1a", 0.498, 0, -0.0001], ["Ta", "1b", 0.6239, 0.5, 0.7484], ["V", "1a", 0.7481, 0, 0.4966], ["V", "1b", 0.1213, 0.5, 0.7464], ["V", "1b", 0.3746, 0.5, 0.2498], ["V", "1b", 0.8729, 0.5, 0.2499], ["Ru", "1a", 0.1836, 0, 0.8715], ["Ru", "1a", 0.4387, 0, 0.3736], ["Ru", "1a", 0.6873, 0, 0.8746], ["Ru", "1a", 0.9317, 0, 0.3722], ["Ru", "1b", 0.0644, 0.5, 0.1278], ["Ru", "1b", 0.3071, 0.5, 0.624], ["Ru", "1b", 0.5608, 0.5, 0.1269], ["Ru", "1b", 0.8123, 0.5, 0.6209], ["Sb", "1a", 0.125, 0, 0.251], ["Sb", "1a", 0.3716, 0, 0.7489], ["Sb", "1a", 0.6229, 0, 0.2496], ["Sb", "1a", 0.8736, 0, 0.745], ["Sb", "1b", 0.2477, 0.5, 0.9983], ["Sb", "1b", 0.4996, 0.5, 0.4976], ["Sb", "1b", 0.7507, 0.5, 0.0026], ["Sb", "1b", 0.9947, 0.5, 0.4957]], "relaxed_in": "r²SCAN", "starting_structure": "a calculated one from the Open Quantum Materials Database"}, "ground_state": {"method": "r²SCAN", "program": "dft", "energy_above_hull_meV_per_atom": 14, "magnetic_order": "none"}, "notes_on_the_results": {"notes": ["By Löwdin's projections, Sb1's valence shell holds 1.50 s and 3.59 p electrons, of which the p orbital along the axis of Vzz holds 1.19 electrons, and the two across it 1.20 each on average; Sb4's valence shell holds 1.49 s and 3.57 p electrons, of which the p orbital along the axis of Vzz holds 1.19 electrons, and the two across it 1.19 each on average; Sb6's valence shell holds 1.49 s and 3.56 p electrons, of which the p orbital along the axis of Vzz holds 1.18 electrons, and the two across it 1.19 each on average. These counts move charge from anions to cations, so they compare only between sites with like neighbours, and to about 0.03 electron. In our tests an imbalance of under 0.2 electron followed the gradient poorly. In a few test crystals an s electron was worth about −19 mm/s of shift, and a p electron +1.", "The remaining notes are on the crystal's structure and ground state.", "In r²SCAN, a gap as narrow as this crystal's is often half the real one, or less."]}, "run_times": {"this_property": ["r²SCAN single point with electric field gradients (24 atoms, 100 k-points): 54 s on 16 vCPUs (AMD EPYC).", "r²SCAN single point (24 atoms, 100 k-points): 76 s on 16 vCPUs (AMD EPYC).", "Together these used 35 vCPU-minutes."]}}